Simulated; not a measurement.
{"formula": "Cu2TiTe3", "space_group": "C2/m", "property": "relaxed structure and formation energy", "method": {"name": "r²SCAN", "program": "dft", "known_error": "On compounds other than oxides and halides in our tests, it missed measured formation enthalpies by 0.06 eV per atom and volumes by 1.6% on average. Its competing phases and elements may have used any of our builds. Put on one zero, their energies agreed within 0.13 meV per atom in nine of ten, but about one magnetic run in fifty ended in another state."}, "notes": ["A learned potential took the relaxation's first steps, and DFT finished it. No distortion of lower symmetry was looked for, except any that an order of spins or orbitals brings, so the crystal may be unstable against one.", "The values with spin–orbit coupling rest on a further run, with no atom moved. All the others leave it out.", "The hull is built from a list of measured and predicted phases of these elements, in the same method. Most of those were relaxed by a learned potential and then loosely by DFT, which in a few left the potential's cell as it was.", "In our tests the cohesive energies of 22 transition metals missed by 0.4 eV per atom on average, and a compound carries its elements' errors in proportion.", "A label such as Cu1 counts that element's sites, in the structure's order.", "The formation energy is relative to fcc Cu, ω-Ti (lower in r²SCAN than its usual form) and trigonal Te.", "Our list of phases has no other structure of this formula, so none was compared.", "r²SCAN puts Cu's and Ag's filled d levels too high, so such a compound's gap is typically 0.6 to 1.1 eV too narrow, and can close."], "caution": "Some of these results are doubtful; see the notes after them.", "values": {"formation_energy_eV_per_atom": -0.49, "energy_above_hull_meV_per_atom": 0, "cohesive_energy_eV_per_atom": 3.7, "band_gap_eV": 0.0, "states_at_fermi_level_per_eV_per_atom": 0.03, "unenhanced_sommerfeld_coefficient_mJ_per_K2_per_mol_of_atoms": 0.08, "density_g_per_cm3": 6.51, "volume_Å3_per_atom": 23.72, "magnetic_order": "none", "formation_energy_with_spin_orbit_eV_per_atom": -0.483, "band_gap_with_spin_orbit_eV": 0.0, "states_at_fermi_level_with_spin_orbit_per_eV_per_atom": 0.06, "dimensions_of_bonding": 3, "is_polar": false, "nearest_neighbours_Å": {"Cu–Te": 2.54, "Ti–Te": 2.64}, "neighbours": {"Cu1": "4 Te (1 at 2.54, 2 at 2.57 and 1 at 2.65 Å), 1 Cu at 2.65 Å and 2 Ti at 2.97 Å [CuTe₄ tetrahedron, angles 101 to 119°]", "Cu2": "4 Te (1 at 2.59, 1 at 2.61 and 2 at 2.66 Å), 2 Cu at 2.60 Å and 1 Ti at 2.79 Å [CuTe₄ tetrahedron, angles 98 to 121°]", "Ti": "6 Te at 2.64 to 3.06 Å and 3 Cu (1 at 2.79 and 2 at 2.97 Å) [TiTe₆ octahedron, uneven bonds, angles 75 to 106°]", "Te1": "2 Cu at 2.54 and 2.65 Å and 2 Ti at 2.76 Å", "Te2": "3 Cu (1 at 2.61 and 2 at 2.66 Å) and 3 Ti (2 at 2.95 and 1 at 3.06 Å)", "Te3": "3 Cu (2 at 2.57 and 1 at 2.59 Å) and 1 Ti at 2.64 Å"}, "lowest_mixture_of_other_formulas": [{"formula": "Cu4TiTe4", "space_group": "I-42m", "share_of_atoms": 0.75, "formation_energy_eV_per_atom": -0.351, "structure_is_by_analogy": true}, {"formula": "TiTe2", "space_group": "P-3m1", "share_of_atoms": 0.25, "formation_energy_eV_per_atom": -0.826, "structure_is_from": "the Materials Project"}], "energy_above_that_mixture_meV_per_atom": -20}, "measured": ["Measured at an unlisted temperature: a = 19.731 Å, b = 3.970 Å, c = 7.077 Å and β = 95.90° (Kleyn et al., Zeitschrift für Kristallographie - New Crystal Structures 212, 93, 1997; COD 8104150). The relaxed volume is 3.2% larger. In the measured cell, the relaxed fractional coordinates put every atom within 0.07 Å of its measured place.", "Measured: volume 22.98 Å³/atom (diffraction).", "Measured: volume 23.34 Å³/atom (diffraction)."], "structure": {"cell": {"a": 19.987, "b": 4.003, "c": 7.179, "beta": 97.69}, "sites": [["Cu", "4i", 0.0456, 0, 0.1521], ["Cu", "4i", 0.2852, 0, 0.575], ["Ti", "4i", 0.3537, 0, 0.9393], ["Te", "4i", 0.0859, 0, 0.8317], ["Te", "4i", 0.2481, 0, 0.2117], ["Te", "4i", 0.4158, 0, 0.6369]], "relaxed_in": "r²SCAN", "before_relaxation": {"source": "a measured one from the Crystallography Open Database", "space_group": "C2/m", "cell": {"a": 19.731, "b": 3.97, "c": 7.077, "beta": 95.9}, "sites": [["Cu", "4i", 0.0447, 0, 0.1541], ["Cu", "4i", 0.2868, 0, 0.5711], ["Ti", "4i", 0.3533, 0, 0.9399], ["Te", "4i", 0.088, 0, 0.8272], ["Te", "4i", 0.2475, 0, 0.2092], ["Te", "4i", 0.418, 0, 0.6304]]}}, "notes_on_the_results": {"notes": ["The states at the Fermi level are averaged over about 0.1 eV. Its bands overlap so little that this average may be what gives it most of them, so they and the Sommerfeld coefficient are only rough.", "Through its 4 Te, Cu1 shares edges with 1 Cu and 2 Ti, and corners with 4 Cu (Cu–Te–Cu 103 to 109°) and 2 Ti. Through its 4 Te, Cu2 shares a face with 1 Ti, edges with 2 Cu, and corners with 4 Cu (Cu–Te–Cu 98 to 109°) and 7 Ti. Through its 6 Te, Ti shares a face with 1 Cu, edges with 2 Cu and 4 Ti, and corners with 9 Cu.", "The relaxed crystal is itself among the listed phases, one from the Materials Project, and the Materials Project or the COD lists a sample in its space group.", "No lower state came from starting with parallel spins.", "Any gap is under 0.05 eV, as the valence and conduction bands touch or nearly do. They are at most 0.04 eV apart.", "With spin–orbit coupling it has no gap, as the valence and conduction bands touch."]}, "run_times": {"relaxation_and_ground_state": ["r²SCAN single point, 5 runs (12 atoms): from 15 s (135 k-points, light settings) to 57 s (360 k-points) on 4 vCPUs, summing to 2.5 min.", "r²SCAN relaxation (12 atoms, 144 k-points, 6 steps): 65 s on 4 vCPUs (Intel Xeon Platinum 8124M).", "r²SCAN single point with band energies (12 atoms, 160 k-points, bands at 234 k-points): 16 s on 16 vCPUs (AMD EPYC).", "r²SCAN single point with band energies, 2 runs (12 atoms, 160 k-points): 16 s (bands at 11 k-points) and 20 s (bands at 16 k-points) on 4 vCPUs (AMD EPYC 9R45).", "r²SCAN single point with density of states (12 atoms, 80 k-points, 640-point k-mesh for the density of states): 48 s on 4 vCPUs (AMD EPYC).", "r²SCAN+SOC single point with density of states (12 atoms, 80 k-points, 640-point k-mesh for the density of states): 18 s on one H100 GPU.", "r²SCAN+SOC single point with band energies (12 atoms, 80 k-points, bands at 12 k-points): 58 s on 4 vCPUs (Intel Xeon 6975P-C).", "Together these used 28 vCPU-minutes and 18 s of an H100."]}}